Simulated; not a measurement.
{"layers_of": "Cu", "formula": "Cu", "series": "Only the coverage changes.", "face": "θ-CuAl₂(101)", "about": "Part of a network of reactions for the thermal atomic layer deposition of CuAl2 on itself. The slab was cut from the crystal at rev-vdW-DF2's lattice (a = 6.044, c = 4.870 Å), and is 6.3 Å thick, with its lowest 42% of atoms held and Al and Cu outermost. In rev-vdW-DF2 its surface energy is 20% above that of the lowest face that was tried, (001), at chemical potentials midway between those of the film's equilibria with its two neighbouring solids. In rev-vdW-DF2's tests of this slab with Cl, CO and an adatom, a finer k-mesh than the energies' moved an energy of adsorption by up to 0.03 eV (2.5%), a wider cell (where the site was the same) by 0.01 eV (1.1%), and more held layers by 0.11 eV (10.4%), where the percentages are of those energies' mean size. By rev-vdW-DF2's static energies this ending would take up more Al even at the film's Al-poor limit, so a lone fragment here binds to a face that would probably be partly covered. The film is taken to be this form of the crystal, though it may grow in another, or be amorphous.", "method": "Plane-wave PAW DFT in our DFT code. rev-vdW-DF2 made the structures and vibrations, from starts that learned potentials proposed, and r²SCAN+rVV10, optB88-vdW and RPBE are single points on those structures. optB88-vdW is close kin to rev-vdW-DF2, so their agreement shows little. RPBE has no dispersion, so it binds large fragments too weakly, to the slab and to each other. A star marks what is adsorbed. Energies are electronic, with no zero-point energy unless they say so. PET-MAD ran with D3 dispersion. The slab is Al48Cu24, with its lowest 30 atoms held, in a cell of 1.41 nm² by 22.5 Å, with a dipole correction. Its k-mesh is 2×2 shifted for structures and 3×3 shifted for energies, which are extrapolated from a Gaussian smearing of 0.2 eV. Each energy had a search for lower electronic states. rev-vdW-DF2's also tested for a magnet, and the other methods have spin only where it found one. Each layer is the lowest that was found with every copy whole and touching the slab, and with no atom of the slab over about 1.8 Å from its site. It has to repeat with the cell, so an order that doesn't fit is missed. Copies may not come within bonding distance, of about 1.25 single bonds, except by metal, Si or B atoms, or as bare P. Nothing here tests a layer against breaking up, or against a compound of the film.", "known_errors": ["Against 9 binding energies of H, O and small molecules on Ru, Rh and Ir, derived from measurements, the mean absolute error was 0.33 eV (29% of the mean size) in rev-vdW-DF2, 0.49 (43%) in r²SCAN+rVV10, 0.33 (29%) in optB88-vdW and 0.29 (25%) in RPBE. In rev-vdW-DF2, all of them were too strong. RPBE's error is mostly that of NH₃ and two alkanes, which it binds too weakly or not at all. In rev-vdW-DF2, 7 differences between them of over 0.2 eV (0.61 on average) were 25% off, and 100% had the right sign. So rev-vdW-DF2 missed our pass mark (0.2 eV and 25%, with differences under 50% off and 85% right in sign). Trends between faces are barely tested. No measured case had a halogen, a precursor or a large ligand, or was on Mo or a compound.", "Against the 7 densest layers seen in vacuum on Ru and Rh, the mean absolute error was 0.10 of a layer (17% of the mean size) in rev-vdW-DF2, 0.14 (23%) in r²SCAN+rVV10, 0.10 (17%) in optB88-vdW and 0.08 (14%) in RPBE. Ours end where one more molecule binds by under 30 kT, partly at assumed temperatures, and Cl's and Br's were 56% and 31% too dense in rev-vdW-DF2, though slow sticking may limit the measured ones. Against 2 measured falls of binding with coverage on Ru, the mean absolute error was 0.18 eV (41% of the mean size) in rev-vdW-DF2, 0.15 (34%) in r²SCAN+rVV10, 0.18 (40%) in optB88-vdW and 0.07 (16%) in RPBE. So rev-vdW-DF2 met our pass mark (20% in the layers, and 0.2 eV and 50% in the falls). No measured case was of a large ligand, or on Mo or a compound.", "For 42 random fragments and faces, a search twice as long from another seed differed by 0.010 eV a copy on average over 216 counts (4% of their mean change with coverage), and 0.24 at worst, where no atom of the slab had moved by over 0.8 Å. Where one had, it was 0.037 eV a copy on average over 69 counts (11% of their mean change with coverage), and 0.23 at worst.", "In 54 random cases with no spin in the narrower cells, VASP's r²SCAN+rVV10 gave the changes in a copy's mean energy with coverage within 0.011 eV of this program's on average (2.4% of their mean size), and 0.05 eV at worst."], "search": "At each count the learned potential PET-MAD began 64 to 128 relaxations, of ordered and random arrangements and of changes to the lowest. Another learned potential also ranked the lowest, with short anneals. DFT relaxed up to 4 of each count, and a lower one may exist.", "reaction": "Cu(solid) → Cu*", "how_to_read": "A further copy's energy is the mean for those added since the row before. Structures have z from the clean slab's highest atom. Only the last listed copy vibrates, with everything else still, and it needn't be a typical one.", "clean_face_in_rev-vdW-DF2": {"sides_Å": [[12.09, 0.0], [-3.02, 11.64]], "repeats_of_its_smallest_cell": 6, "work_function_eV": 4.6, "highest_atoms_Å": "Cu -0.02 5.92 -2.20; Cu 6.03 5.92 -2.20; Cu 3.01 2.04 -2.20; Cu 9.05 2.04 -2.20; Cu 9.05 9.81 -2.20; Cu 3.01 9.81 -2.20; Al 10.03 4.37 -1.84; Al 3.99 4.37 -1.84; Al 0.96 0.49 -1.84; Al 7.01 0.49 -1.84; Al 7.01 8.26 -1.84; Al 0.96 8.26 -1.84; Al 2.02 5.88 -0.70; Al 8.06 5.88 -0.70; Al 5.04 2.00 -0.70; Al 11.09 1.99 -0.70; Al -1.00 9.76 -0.70; Al 5.04 9.76 -0.70; Cu 0.02 4.31 -0.32; Cu 6.06 4.31 -0.31; Cu 3.04 0.43 -0.31; Cu 9.08 0.42 -0.32; Cu 9.08 8.19 -0.32; Cu 3.04 8.19 -0.32; Al 4.68 6.40 0.00; Al -1.36 6.40 0.00; Al 7.71 2.52 0.00; Al 1.66 2.52 0.00; Al 1.66 10.29 0.00; Al 7.71 10.28 0.00"}, "layers": [{"copies": 1, "per_nm²": 0.7, "each_further_copy_eV": {"rev-vdW-DF2": 0.0, "r²SCAN+rVV10": -0.02, "optB88-vdW": 0.02, "RPBE": -0.13, "range": "0.15 eV, of values near zero (0.04 eV without RPBE)", "signs": "too near zero to tell"}, "in_rev-vdW-DF2": {"copies_by_their_bonds": {"Cu to 5 Al and 1 Cu": 1}, "bonds_to_the_slab_Å": {"Cu–Al": "2.38 to 2.63", "Cu–Cu": "2.58"}, "mean_bader_charge_e": -0.99, "work_function_eV": 4.6, "largest_move_of_a_slab_atom_Å": 0.22, "the_last_copy's_wavenumbers_cm-1": "105 121 162", "structure_Å": "Cu 0.52 7.83 0.23"}}, {"copies": 3, "per_nm²": 2.1, "each_further_copy_eV": {"rev-vdW-DF2": -0.08, "r²SCAN+rVV10": -0.08, "optB88-vdW": -0.07, "RPBE": -0.23, "range": "0.16 eV, 139% of their mean size (0.01 eV without RPBE)", "signs": "agree"}, "mean_of_all_copies_eV": {"rev-vdW-DF2": -0.06, "r²SCAN+rVV10": -0.06, "optB88-vdW": -0.04, "RPBE": -0.2}, "in_rev-vdW-DF2": {"copies_by_their_bonds": {"Cu to 5 Al and 2 Cu": 3}, "bonds_to_the_slab_Å": {"Cu–Al": "2.38 to 2.63", "Cu–Cu": "2.67 to 2.82"}, "to_the_nearest_other_copy_Å": "4.92", "mean_bader_charge_e": -0.99, "work_function_eV": 4.61, "largest_move_of_a_slab_atom_Å": 0.41, "the_last_copy's_wavenumbers_cm-1": "103 117 167", "structure_Å": "Cu 6.41 7.68 0.11; Cu 0.36 -0.08 0.11; Cu 3.39 3.80 0.11"}}, {"copies": 6, "per_nm²": 4.3, "mean_of_all_copies_eV": {"rev-vdW-DF2": -0.05, "r²SCAN+rVV10": -0.05, "optB88-vdW": -0.04, "RPBE": -0.13}, "in_rev-vdW-DF2": {"copies_by_their_bonds": {"Cu to 6 Al and 2 Cu": 3, "Cu to 5 Al and 1 Cu": 2, "Cu to 7 Al and 2 Cu": 1}, "bonds_to_the_slab_Å": {"Cu–Al": "2.41 to 2.98", "Cu–Cu": "2.46 to 2.81"}, "to_the_nearest_other_copy_Å": "2.52 to 4.95", "contacts_of_bonding_length_between_copies": {"Cu–Cu": 1}, "copies_under_a_slab_atom": 1, "mean_bader_charge_e": -1.1, "work_function_eV": 4.54, "largest_move_of_a_slab_atom_Å": 1.63, "the_last_copy_is_bonded": "Cu to 6 Al and 2 Cu", "the_last_copy's_wavenumbers_cm-1": "88 133 164", "structure_Å": "Cu 9.51 11.95 0.39; Cu 5.78 -0.23 -0.12; Cu 8.38 5.83 -1.51; Cu 6.40 8.10 0.42; Cu 8.66 3.74 -0.15; Cu -0.34 7.56 -0.16"}}, {"copies": 9, "per_nm²": 6.4, "mean_of_all_copies_eV": {"rev-vdW-DF2": -0.12, "r²SCAN+rVV10": -0.15, "optB88-vdW": -0.11, "RPBE": -0.17}, "in_rev-vdW-DF2": {"copies_by_their_bonds": {"Cu to 7 Al and 2 Cu": 3, "Cu to 5 Al and 1 Cu": 3, "Cu to 6 Al and 2 Cu": 3}, "bonds_to_the_slab_Å": {"Cu–Al": "2.40 to 2.83", "Cu–Cu": "2.54 to 2.79"}, "to_the_nearest_other_copy_Å": "2.49 to 4.43", "contacts_of_bonding_length_between_copies": {"Cu–Cu": 3}, "copies_under_a_slab_atom": 3, "mean_bader_charge_e": -1.16, "work_function_eV": 4.5, "largest_move_of_a_slab_atom_Å": 1.65, "the_last_copy_is_bonded": "Cu to 5 Al and 1 Cu", "the_last_copy's_wavenumbers_cm-1": "90 137 181", "structure_Å": "Cu 8.50 13.49 -1.57; Cu 5.92 0.28 0.13; Cu 8.50 5.76 -1.46; Cu 2.57 3.60 -0.12; Cu 5.43 7.63 -0.08; Cu 5.53 9.61 -1.58; Cu 9.01 4.14 0.39; Cu -3.56 11.44 -0.12; Cu -0.06 7.95 0.07"}}, {"copies": 12, "per_nm²": 8.5, "mean_of_all_copies_eV": {"rev-vdW-DF2": -0.04, "r²SCAN+rVV10": -0.05, "optB88-vdW": -0.03, "RPBE": -0.1}, "in_rev-vdW-DF2": {"copies_by_their_bonds": {"Cu to 5 Al and 1 Cu": 4, "Cu to 7 Al and 2 Cu": 4, "Cu to 6 Al and 2 Cu": 2, "Cu to 4 Al and 3 Cu": 1, "Cu to 3 Al and 1 Cu": 1}, "bonds_to_the_slab_Å": {"Cu–Al": "2.37 to 2.89", "Cu–Cu": "2.37 to 2.75"}, "to_the_nearest_other_copy_Å": "2.42 to 2.75", "contacts_of_bonding_length_between_copies": {"Cu–Cu": 7}, "copies_under_a_slab_atom": 4, "mean_bader_charge_e": -0.98, "work_function_eV": 4.5, "largest_move_of_a_slab_atom_Å": 1.64, "the_last_copy_is_bonded": "Cu to 5 Al and 1 Cu", "the_last_copy's_wavenumbers_cm-1": "111 136 169", "structure_Å": "Cu 9.13 4.24 0.39; Cu 9.22 11.13 0.29; Cu 8.56 5.70 -1.56; Cu 5.55 1.81 -1.51; Cu 3.10 12.01 0.56; Cu 2.49 3.76 -0.03; Cu 5.62 9.58 -1.58; Cu -0.02 8.18 0.32; Cu -0.65 10.72 1.18; Cu 2.50 5.74 -1.58; Cu 5.62 7.55 -0.03; Cu 5.58 11.82 0.96"}}, {"copies": 21, "per_nm²": 14.9, "mean_of_all_copies_eV": {"rev-vdW-DF2": 0.17, "r²SCAN+rVV10": 0.2, "optB88-vdW": 0.17, "RPBE": 0.12}, "in_rev-vdW-DF2": {"copies_by_their_bonds": {"Cu to 2 Al and 1 Cu": 9, "Cu to 6 Al and 2 Cu": 6, "Cu to 2 Al": 3, "Cu to 7 Al and 2 Cu": 2, "Cu to 6 Al and 1 Cu": 1}, "bonds_to_the_slab_Å": {"Cu–Al": "2.36 to 2.93", "Cu–Cu": "2.45 to 2.72"}, "to_the_nearest_other_copy_Å": "2.39 to 2.94", "contacts_of_bonding_length_between_copies": {"Cu–Cu": 31}, "copies_under_a_slab_atom": 3, "mean_bader_charge_e": -0.71, "work_function_eV": 4.57, "largest_move_of_a_slab_atom_Å": 1.65, "the_last_copy_is_bonded": "Cu to 6 Al and 2 Cu", "the_last_copy's_wavenumbers_cm-1": "105 152 170", "structure_Å": "Cu 7.90 7.77 1.98; Cu 8.48 5.79 -1.51; Cu 2.72 5.82 -1.61; Cu 2.45 5.93 2.30; Cu 9.11 9.86 1.88; Cu 9.26 5.75 2.43; Cu 7.96 3.70 1.96; Cu 8.69 11.49 -0.01; Cu 2.58 3.81 -0.20; Cu 2.63 11.57 -0.16; Cu 0.94 7.89 1.85; Cu -1.59 7.84 1.85; Cu 8.69 3.67 -0.31; Cu 9.32 1.65 1.76; Cu -0.40 7.74 -0.40; Cu 1.14 3.87 1.87; Cu 10.58 3.73 1.74; Cu 5.52 1.86 -1.59; Cu -0.28 5.80 2.35; Cu 1.80 -0.12 1.76; Cu 5.65 7.62 0.10"}}, {"copies": 30, "per_nm²": 21.3, "mean_of_all_copies_eV": {"rev-vdW-DF2": 0.09, "r²SCAN+rVV10": 0.11, "optB88-vdW": 0.1, "RPBE": 0.04}, "in_rev-vdW-DF2": {"copies_by_their_bonds": {"Cu to 2 Al": 11, "Cu to 2 Al and 1 Cu": 8, "Cu to 6 Al and 2 Cu": 4, "Cu to 7 Al and 2 Cu": 4, "Cu to 6 Al and 1 Cu": 1, "Cu to 1 Al and 1 Cu": 1, "Cu to 5 Al and 1 Cu": 1}, "bonds_to_the_slab_Å": {"Cu–Al": "2.38 to 2.97", "Cu–Cu": "2.44 to 2.82"}, "to_the_nearest_other_copy_Å": "2.36 to 2.71", "contacts_of_bonding_length_between_copies": {"Cu–Cu": 61}, "copies_under_a_slab_atom": 4, "mean_bader_charge_e": -0.6, "work_function_eV": 4.92, "largest_move_of_a_slab_atom_Å": 1.73, "the_last_copy_is_bonded": "Cu to 2 Al and 1 Cu", "the_last_copy's_wavenumbers_cm-1": "124 133 175", "structure_Å": "Cu 2.52 4.12 0.26; Cu -0.15 10.05 2.33; Cu 2.61 5.69 2.31; Cu 2.41 11.53 -0.40; Cu 8.75 11.73 -0.03; Cu 6.95 11.58 1.98; Cu 10.15 4.02 1.92; Cu 5.40 2.01 -1.49; Cu 9.02 10.12 2.13; Cu -0.36 5.91 2.23; Cu 5.86 6.40 2.35; Cu 2.53 5.86 -1.56; Cu 8.69 2.09 2.10; Cu -1.61 8.05 1.94; Cu 4.34 11.70 2.40; Cu 7.36 4.20 2.10; Cu 1.16 7.88 2.40; Cu 3.81 7.77 2.00; Cu -0.55 7.89 -0.42; Cu 8.62 3.69 -0.15; Cu 9.05 6.09 2.43; Cu 5.67 7.94 0.24; Cu 5.68 9.46 2.42; Cu 8.55 5.67 -1.64; Cu 5.42 9.70 -1.48; Cu 7.71 8.06 2.01; Cu 6.03 2.17 2.51; Cu 4.68 0.18 1.91; Cu 2.67 9.80 2.62; Cu 4.71 4.25 2.08"}}, {"copies": 33, "per_nm²": 23.4, "mean_of_all_copies_eV": {"rev-vdW-DF2": 0.07, "r²SCAN+rVV10": 0.09, "optB88-vdW": 0.08, "RPBE": 0.03}, "in_rev-vdW-DF2": {"copies_by_their_bonds": {"Cu to 2 Al": 13, "Cu to 2 Al and 1 Cu": 10, "Cu to 5 Al and 2 Cu": 3, "Cu to 7 Al and 2 Cu": 3, "Cu to 6 Al and 2 Cu": 3, "Cu to 1 Al and 1 Cu": 1}, "bonds_to_the_slab_Å": {"Cu–Al": "2.39 to 2.91", "Cu–Cu": "2.48 to 2.77"}, "to_the_nearest_other_copy_Å": "2.44 to 2.65", "contacts_of_bonding_length_between_copies": {"Cu–Cu": 72}, "copies_under_a_slab_atom": 3, "mean_bader_charge_e": -0.51, "work_function_eV": 5.06, "largest_move_of_a_slab_atom_Å": 1.44, "the_last_copy_is_bonded": "Cu to 2 Al", "the_last_copy's_wavenumbers_cm-1": "123 134 155", "structure_Å": "Cu 2.69 3.84 0.00; Cu 8.76 3.82 -0.04; Cu 7.28 3.94 2.03; Cu 2.91 13.48 2.35; Cu 4.51 11.62 2.06; Cu 4.73 3.96 1.97; Cu 9.10 5.70 2.43; Cu 2.97 2.23 2.11; Cu 5.53 9.63 -1.58; Cu 2.55 5.70 -1.63; Cu 8.58 5.72 -1.61; Cu 8.96 2.00 2.02; Cu 5.82 6.18 2.31; Cu 1.03 3.76 2.00; Cu 1.20 11.73 1.96; Cu -1.36 11.76 1.95; Cu 10.60 3.80 1.90; Cu 5.77 9.30 2.36; Cu 2.83 5.49 2.41; Cu 7.06 11.42 2.03; Cu 8.74 11.57 0.00; Cu -0.32 7.74 -0.13; Cu 10.35 7.82 1.99; Cu 5.64 7.74 0.02; Cu 1.39 7.75 2.14; Cu -0.33 1.60 2.21; Cu 3.91 7.69 2.00; Cu -0.15 9.66 2.42; Cu -0.27 5.89 2.41; Cu 7.77 7.85 2.12; Cu 9.07 9.96 2.15; Cu 5.65 -0.02 -0.16; Cu 2.70 9.86 2.43"}}], "denser_layers": "The search stopped at our limit of 24 copies a nm². The last rows may lie past any real saturation.", "unevenness": "In rev-vdW-DF2 these counts lie above patches of a thinner and a denser layer: 3 (0.18 eV a cell), 6 (0.41 eV a cell), 21 (2.95 eV a cell), 30 (0.81 eV a cell). Either the copies gather into islands, or the denser layer rebuilds the face, or the cell or the search missed a lower arrangement.", "lower_structures": ["In rev-vdW-DF2, with 21 in the cell, a start in which one of the slab's atoms left its site ended 0.98 eV a cell lower, so that layer is at best metastable.", "In rev-vdW-DF2, with 30 in the cell, a start in which one of the slab's atoms left its site ended 0.28 eV a cell lower, so that layer is at best metastable."], "whether_the_methods_agree_on_further_copies": {"margin_eV": 0.05, "on_each_member's_sign": {"agree": 1, "disagree": 0, "too_close_to_tell": 1}, "on_each_pair's_order": {"agree": 1, "disagree": 0}}, "doubts": ["Some of these results are doubtful; see the notes after them."], "notes_on_the_results": {"doubts": ["The layer of 18 has no energy. In DFT one of the slab's atoms left its site.", "The layer of 24 has no energy. In DFT one of the slab's atoms left its site.", "With 6, 9, 12, 21, 30, 33 in the cell, atoms of the slab move by up to 1.7 Å, which the listed structures don't show. So those energies include a lifting of atoms or a rebuilding of the face, which wasn't searched for itself. They can lie several eV a cell above the lowest, so no further copy's energy is listed between such a row and the next."]}, "run_times": ["a search for a fragment's layers with the learned potential PET-MAD (105 atoms): 4,537 s on 16 vCPUs (AMD EPYC).", "anneals by molecular dynamics, and relaxations with a learned potential, and not DFT, 10 runs (73 to 105 atoms): 111 to 152 s each on one shared H100.", "relaxations with a learned potential, and not DFT, 10 runs (73 to 105 atoms): 1 to 3 s each on one shared H100.", "rev-vdW-DF2 relaxation of a slab in our DFT code, 43 runs (72 to 105 atoms): 32 to 597 s each on 16 vCPUs (AMD EPYC, Intel Xeon).", "rev-vdW-DF2 single point on a slab in our DFT code, with a search for lower electronic states, 10 runs (72 to 105 atoms): 18 to 1,045 s each on 16 vCPUs (AMD EPYC, Intel Xeon).", "r²SCAN+rVV10 single point on a slab in our DFT code, with a search for lower electronic states, 9 runs (72 to 105 atoms): 101 to 382 s each on 16 vCPUs (AMD EPYC, Intel Xeon).", "optB88-vdW single point on a slab in our DFT code, with a search for lower electronic states, 9 runs (72 to 105 atoms): 28 to 127 s each on 16 vCPUs (AMD EPYC, Intel Xeon).", "RPBE single point on a slab in our DFT code, with a search for lower electronic states, 9 runs (72 to 105 atoms): 21 to 156 s each on 16 vCPUs (AMD EPYC, Intel Xeon).", "rev-vdW-DF2 force constants of an adsorbate by finite differences in our DFT code, 8 runs (73 to 105 atoms): 67 to 239 s each on 16 vCPUs (AMD EPYC, Intel Xeon)."]}